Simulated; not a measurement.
{"formula": "VFeNiAl", "space_group": "F-43m", "property": "magnetocrystalline anisotropy and orbital moments", "method": {"name": "r²SCAN with spin–orbit coupling, by second variation with a local stand-in for r²SCAN's exchange–correlation kernel in the spins' response", "program": "dft", "known_error": "We haven't tested its orbital moments against measurements."}, "notes": ["Orbital moments are means over a site's atoms, within atomic spheres, in second variation, and positive where parallel to the atom's spin.", "The finest k-mesh has 729 points, with 40 empty bands and a smearing of 0.1 eV.", "The remaining notes are on the crystal's structure and ground state.", "r²SCAN puts the magnetic metals Cr, Fe and Co too low in energy beside many of their compounds, so one that has been made can seem unstable, most of all where that element is among its competing phases.", "r²SCAN can give a metal moments that are too large, or that the real one lacks, and can choose the wrong order."], "values": {"anisotropy_constant_MJ_per_m3": null, "spin_magnetisation_T": 0.49, "orbital_moments_μB": {"spins along a": {"V": 0.004, "Fe": 0.003, "Ni": 0.029}}}, "structure": {"cell": {"a": 5.741}, "sites": [["V", "4a", 0, 0, 0], ["Fe", "4c", 0.25, 0.25, 0.25], ["Ni", "4d", 0.75, 0.75, 0.75], ["Al", "4b", 0.5, 0.5, 0.5]], "relaxed_in": "r²SCAN", "starting_structure": "a calculated one from the Open Quantum Materials Database"}, "ground_state": {"method": "r²SCAN", "program": "dft", "energy_above_hull_meV_per_atom": 61, "magnetic_order": "ferromagnetic"}, "notes_on_the_results": {"notes": ["Spin–orbit coupling is added to the collinear state by second variation. In r²SCAN the spin moments within atomic spheres are V 0.29, Fe 1.12, Ni 0.70 μB.", "The crystal and its order are cubic, so to second order in the coupling no direction is favoured. The fourth-order constant that is left isn't calculated. In a metal it is usually some hundredths of a MJ/m³, but can be much more where an atom has a large orbital moment."]}, "run_times": {"this_property": ["r²SCAN single point with force-theorem magnetic anisotropy (4 atoms, 9×9×9 k-mesh, spin-polarised): 16 s on 4 vCPUs (Intel Xeon)."]}}